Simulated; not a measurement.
{"formula": "Na2Si3O7·H2O", "space_group": "P2_1/c", "property": "core-level binding energy in X-ray photoemission", "of": {"line": "Na 1s"}, "method": {"name": "HSE06 without the valence electrons' spin–orbit coupling, with a core electron taken out of one atom in a supercell of 120 atoms, and the valence electrons relaxed (ΔSCF)", "program": "dft", "known_error": "In our tests without moments, this calculation in HSE06 missed 25 measured lines of B to Ti by 0.45 eV on average, mostly on the low side."}, "notes": ["The hole leaves the supercell charged. The DFT code adds 0.77 eV for its periodic images, with the electrons' permittivity of 2.2 to 2.3 that it gives in r²SCAN.", "Counted from the valence band's top, an energy tells as much of that top as of the atom's charge, and a spectrum that is counted from the Fermi level would lie higher.", "The sites of Na are numbered as the structure lists them, and a value without a site is the mean over its atoms.", "The energies are the calculation's own, with no measured line to set their scale. In the supercell, the DFT code's search for a lower state of the electrons was off. Satellites, vibrations and surfaces are left out.", "The remaining notes are on the crystal's structure and ground state.", "The gap in r²SCAN is typically 20 to 30% too narrow, by our tests."], "values": {"binding_energy_from_the_valence_band_top_eV": 1066.98, "binding_energy_from_the_valence_band_top_by_site_eV": {"Na1": 1067.21, "Na2": 1066.76}, "counted_from": "the valence band's top"}, "structure": {"cell": {"a": 7.302, "b": 12.73, "c": 9.066, "beta": 119.16}, "sites": [["Na", "4e", 0.1471, 0.1684, 0.4946], ["Na", "4e", 0.2955, 0.5777, 0.9643], ["H", "4e", 0.1951, 0.0935, 0.8221], ["H", "4e", 0.1526, 0.0004, 0.6996], ["Si", "4e", 0.2211, 0.6305, 0.5635], ["Si", "4e", 0.2555, 0.1028, 0.179], ["Si", "4e", 0.3571, 0.696, 0.3103], ["O", "4e", 0.0232, 0.1565, 0.0625], ["O", "4e", 0.1138, 0.0756, 0.7044], ["O", "4e", 0.2054, 0.6172, 0.1699], ["O", "4e", 0.2599, 0.5056, 0.5814], ["O", "4e", 0.2912, 0.6805, 0.7489], ["O", "4e", 0.3217, 0.0869, 0.3701], ["O", "4e", 0.3581, 0.6878, 0.4909], ["O", "4e", 0.3959, 0.1874, 0.1392]], "relaxed_in": "r²SCAN", "starting_structure": "a measured one from the Crystallography Open Database"}, "ground_state": {"method": "r²SCAN", "program": "dft", "energy_above_hull_meV_per_atom": 5, "magnetic_order": "none"}, "notes_on_the_results": {"notes": ["The same calculation in plain r²SCAN gives a mean of 1069.05 eV. Part of that difference is the core's own, and alike in all of the element's crystals."]}, "run_times": {"this_property": ["HSE06 single point (60 atoms, 8 k-points): 37 s on 16 vCPUs (AMD EPYC).", "r²SCAN DFPT permittivity and Born charges with their ground state (60 atoms, 12 k-points, further k-points of its own for the field's response): 45 s on 16 vCPUs (AMD EPYC).", "pydefect, image-charge correction: 2 s on 4 vCPUs (AMD EPYC).", "HSE06 ΔSCF core-level binding energy from a ground state and a spin-polarised core-hole run, 2 runs (120 atoms, 4 k-points): 23 to 35 min each on 32 vCPUs.", "r²SCAN single point (60 atoms, 8 k-points): 21 s on 4 vCPUs (AMD EPYC).", "r²SCAN ΔSCF core-level binding energy from a ground state and a spin-polarised core-hole run, 2 runs (120 atoms, 4 k-points): 2.2 min each on 16 vCPUs (AMD EPYC).", "Together these used 33 vCPU-hours."]}}